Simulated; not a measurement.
{"series": "A free film of a compound in the phase polar orthorhombic (Pca2₁) with (111) faces, 8 layers of cations thick, at its crystal's own lattice, bare", "what_changes": "the compound", "about": "These values are gathered from the members' own records, and the series may have further members that aren't given here. A pair of members is compared in the methods that have both. The methods disagree on it if two put it in opposite orders, each by more than any stated margin, and it's otherwise too close to tell if one is within that margin. Signs are counted likewise. A percentage is null where the mean size is within the margin. Agreement between methods doesn't show that they're right.", "quantities": [{"quantity": "the film's energy over the compound's usual crystal, in meV per cation", "methods_and_checks": ["Single points, in VASP unless another code is named, on r²SCAN+rVV10 structures that the learned potential PET-MAD searched, at 0 K with static nuclei. One-shot HSE06 is HSE06's energy and levels on r²SCAN+rVV10's orbitals, without self-consistency. r²SCAN+rVV10's bare surface energies, as means over Wulff shapes, against 17 measured on oxides, nearly all by calorimetry on powders: 28% off on average (our mark is 25%), and 7 are too large in size; the changes between them are 79% off (mark 50%), and 37 of 49 go the right way. This missed our marks. The measurements disagree too: monoclinic ZrO2 has 3.45 J/m² by its heat of solution (Radha et al., 2009), and 1.93 by that of adsorbing water (Drazin and Castro, 2015). r²SCAN+rVV10's shifts of the outer atoms, against 18 from diffraction on TiO2, Al2O3, MgO and ZnO: 64% off on average (our mark is 40%), and 12 are too large in size; 16 of 18 have the right sign. This missed our marks. A search with twice the effort, from another seed, found a lower form, by over 0.02 J/m², in 0 of 40 bare films that keep their phase. The largest gain was 0.00 J/m², or 0% of their mean surface energy. The records give the forms so found, but a film with no such start may have missed as much."], "members": [{"member": "HfO2", "note": "Its faces have over 11 μC/cm² of uncancelled charge.", "r²SCAN+rVV10": 374.4, "r²SCAN": 343.8, "PBEsol": 328.4, "LDA": 361.5, "one-shot HSE06": 326.6}, {"member": "ZrO2", "note": "Its faces have over 11 μC/cm² of uncancelled charge.", "r²SCAN+rVV10": 334.8, "r²SCAN": 305.5, "PBEsol": 298.2, "LDA": 330.5, "one-shot HSE06": 298.1}, {"member": "Hf0.5Zr0.5O2", "note": "Its faces have over 11 μC/cm² of uncancelled charge.", "r²SCAN+rVV10": 349.7, "r²SCAN": 320.2, "PBEsol": 310.0, "LDA": 341.5, "one-shot HSE06": 309.4}], "agreement": {"margin": 3.0, "all methods": {"on_each_member's_sign": {"agree": 3, "disagree": 0}, "on_each_pair's_order": {"agree": 3, "disagree": 0}}, "r²SCAN against r²SCAN+rVV10": {"on_each_member's_sign": {"agree": 3, "disagree": 0}, "on_each_pair's_order": {"agree": 3, "disagree": 0}, "mean_difference": -29.8, "mean_absolute_difference_as_percent_of_the_mean_size": 8.4, "mean_absolute_difference_in_changes_between_members_as_percent_of_their_mean_size": 3.3}, "PBEsol against r²SCAN+rVV10": {"on_each_member's_sign": {"agree": 3, "disagree": 0}, "on_each_pair's_order": {"agree": 3, "disagree": 0}, "mean_difference": -40.8, "mean_absolute_difference_as_percent_of_the_mean_size": 11.5, "mean_absolute_difference_in_changes_between_members_as_percent_of_their_mean_size": 23.7}, "LDA against r²SCAN+rVV10": {"on_each_member's_sign": {"agree": 3, "disagree": 0}, "on_each_pair's_order": {"agree": 3, "disagree": 0}, "mean_difference": -8.47, "mean_absolute_difference_as_percent_of_the_mean_size": 2.4, "mean_absolute_difference_in_changes_between_members_as_percent_of_their_mean_size": 21.7}, "one-shot HSE06 against r²SCAN+rVV10": {"on_each_member's_sign": {"agree": 3, "disagree": 0}, "on_each_pair's_order": {"agree": 3, "disagree": 0}, "mean_difference": -41.6, "mean_absolute_difference_as_percent_of_the_mean_size": 11.8, "mean_absolute_difference_in_changes_between_members_as_percent_of_their_mean_size": 28.0}}}, {"quantity": "the film's gap, in eV", "methods_and_checks": ["Single points, in VASP unless another code is named, on r²SCAN+rVV10 structures that the learned potential PET-MAD searched, at 0 K with static nuclei. One-shot HSE06 is HSE06's energy and levels on r²SCAN+rVV10's orbitals, without self-consistency. The crystals' ionisation energies in HSE06, one-shot or self-consistent, against 9 from photoemission on oxides and GaN: 7% off on average (our mark is 10%), and 3 are too large in size; the changes between them are 71% off (mark 50%), and 24 of 27 go the right way. This missed our marks. A search with twice the effort, from another seed, found a lower form, by over 0.02 J/m², in 0 of 40 bare films that keep their phase. The largest gain was 0.00 J/m², or 0% of their mean surface energy. The records give the forms so found, but a film with no such start may have missed as much. One-shot gaps are wider than self-consistent ones by 10% in TiO2, 32% in CeO2, and within 5% of them in our other compounds that had both."], "members": [{"member": "HfO2", "note": "Its faces have over 11 μC/cm² of uncancelled charge.", "r²SCAN+rVV10": 1.38, "one-shot HSE06": 2.55}, {"member": "ZrO2", "note": "Its faces have over 11 μC/cm² of uncancelled charge.", "r²SCAN+rVV10": 1.77, "one-shot HSE06": 2.98}, {"member": "Hf0.5Zr0.5O2", "note": "Its faces have over 11 μC/cm² of uncancelled charge.", "r²SCAN+rVV10": 1.6, "one-shot HSE06": 2.81}], "agreement": {"margin": 0.05, "one-shot HSE06 against r²SCAN+rVV10": {"on_each_member's_sign": {"agree": 3, "disagree": 0}, "on_each_pair's_order": {"agree": 3, "disagree": 0}, "mean_difference": 1.2, "mean_absolute_difference_as_percent_of_the_mean_size": 75.6, "mean_absolute_difference_in_changes_between_members_as_percent_of_their_mean_size": 10.3}}}, {"quantity": "the vacuum's level beside the polarisation's negative face, over that beside its positive one, in eV", "methods_and_checks": ["Single points, in VASP unless another code is named, on r²SCAN+rVV10 structures that the learned potential PET-MAD searched, at 0 K with static nuclei. One-shot HSE06 is HSE06's energy and levels on r²SCAN+rVV10's orbitals, without self-consistency. It hasn't been checked against measurements. A search with twice the effort, from another seed, found a lower form, by over 0.02 J/m², in 0 of 40 bare films that keep their phase. The largest gain was 0.00 J/m², or 0% of their mean surface energy. The records give the forms so found, but a film with no such start may have missed as much."], "members": [{"member": "HfO2", "note": "Its faces have over 11 μC/cm² of uncancelled charge.", "r²SCAN+rVV10": 3.68, "r²SCAN": 3.68, "PBEsol": 3.34, "LDA": 3.32}, {"member": "ZrO2", "note": "Its faces have over 11 μC/cm² of uncancelled charge.", "r²SCAN+rVV10": 2.56, "r²SCAN": 2.55, "PBEsol": 2.31, "LDA": 2.33}, {"member": "Hf0.5Zr0.5O2", "note": "Its faces have over 11 μC/cm² of uncancelled charge.", "r²SCAN+rVV10": 3.11, "r²SCAN": 3.12, "PBEsol": 2.83, "LDA": 2.83}], "agreement": {"margin": 0.05, "all methods": {"on_each_member's_sign": {"agree": 3, "disagree": 0}, "on_each_pair's_order": {"agree": 3, "disagree": 0}}, "r²SCAN against r²SCAN+rVV10": {"on_each_member's_sign": {"agree": 3, "disagree": 0}, "on_each_pair's_order": {"agree": 3, "disagree": 0}, "mean_difference": 0.0, "mean_absolute_difference_as_percent_of_the_mean_size": 0.2, "mean_absolute_difference_in_changes_between_members_as_percent_of_their_mean_size": 1.8}, "PBEsol against r²SCAN+rVV10": {"on_each_member's_sign": {"agree": 3, "disagree": 0}, "on_each_pair's_order": {"agree": 3, "disagree": 0}, "mean_difference": -0.29, "mean_absolute_difference_as_percent_of_the_mean_size": 9.3, "mean_absolute_difference_in_changes_between_members_as_percent_of_their_mean_size": 8.0}, "LDA against r²SCAN+rVV10": {"on_each_member's_sign": {"agree": 3, "disagree": 0}, "on_each_pair's_order": {"agree": 3, "disagree": 0}, "mean_difference": -0.29, "mean_absolute_difference_as_percent_of_the_mean_size": 9.3, "mean_absolute_difference_in_changes_between_members_as_percent_of_their_mean_size": 11.6}}}, {"quantity": "the polar shift in the film's middle, as a percentage of the crystal's", "methods_and_checks": ["Single points, in VASP unless another code is named, on r²SCAN+rVV10 structures that the learned potential PET-MAD searched, at 0 K with static nuclei. One-shot HSE06 is HSE06's energy and levels on r²SCAN+rVV10's orbitals, without self-consistency. It hasn't been checked against measurements. A search with twice the effort, from another seed, found a lower form, by over 0.02 J/m², in 0 of 40 bare films that keep their phase. The largest gain was 0.00 J/m², or 0% of their mean surface energy. The records give the forms so found, but a film with no such start may have missed as much."], "members": [{"member": "HfO2", "note": "Its faces have over 11 μC/cm² of uncancelled charge.", "r²SCAN+rVV10": 74.0}, {"member": "ZrO2", "note": "Its faces have over 11 μC/cm² of uncancelled charge.", "r²SCAN+rVV10": 72.0}, {"member": "Hf0.5Zr0.5O2", "note": "Its faces have over 11 μC/cm² of uncancelled charge.", "r²SCAN+rVV10": 75.0}]}]}